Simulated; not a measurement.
{"title": "A matched pair for the selective deposition of Mo: MoCp₂H₂, with AcOH as the inhibitor, on TiN(100) and on SiO₂", "precursor": "MoCp₂H₂ [bis(cyclopentadienyl)dihydridomolybdenum]", "inhibitor": "AcOH [acetic acid]", "co-reactant": "H₂ [hydrogen]", "series": ["Selective deposition: each precursor, after AcOH [acetic acid], on two surfaces. The first is bare TiN(100), and the second is amorphous SiO₂ with 4.1 OH per nm²", "Selective deposition: MoCp₂H₂ [bis(cyclopentadienyl)dihydridomolybdenum], after each inhibitor, on two surfaces. The first is bare TiN(100), and the second is amorphous SiO₂ with 4.1 OH per nm²"], "method": "Plane-wave PAW DFT, on periodic slabs. Learned potentials quenched any glass and proposed the poses and paths, and r²SCAN+rVV10 refined the lowest, so it gives the structures, bond lengths and charges. The other functionals' energies are single points on those structures, with hybrids only where the slab has a gap. A lower pose or path may exist, and only a few sorts of first reaction were searched. On a layer those were up to three sorts at what is left of the surface, and one attack on the inhibitor.", "known_errors": "Such calculations failed our test of whether they predict a measured selectivity. A kinetic rule, which we fixed beforehand, turned their energies into a call of growth on one surface, on the other, or with no selectivity. It was right for 22 of 50 published cases (44%), where always saying “no selectivity” is right for 25. Of the 25 selective cases it got 6 and had 3 backwards, and it called 9 of the other 25 selective. Where all the functionals agreed it was right for 19 of 38. On 24 further cases it got 11, as does that same guess. This tests the slabs, the energies and that rule together, and says nothing of any one energy's accuracy. The simpler comparisons of rates that are given here weren't tested themselves, and neither they nor the methods' agreement should be read as a forecast of whether or where a film grows. Each surface is one small, ideal patch, which is taken to stay as it is. A rate is that of the most reactive site that was found, however scarce, so a face with few such sites can seem as reactive as one with many. Steps, grain boundaries, dirt, later reactions, the precursor's decomposition in the gas and the growth of nuclei are left out, so a ratio of first steps' rates isn't a film's selectivity. This method's transition states missed our check against measurements: r²SCAN+rVV10 put 18 of 19, mostly of small molecules on silicon and metals, lower against the gas than experiments do, and was off by 0.38 eV on average (76% of their mean size, or 3.7 decades in a rate at 250 °C), and rev-vdW-DF2 by 0.30 eV (59%). A second check judged r²SCAN+rVV10's mean errors by pass marks that we fixed beforehand. Its measurements are mostly of small molecules, and its desorptions mostly of weakly bound ones, near 200 K. The 55 free-energy barriers to desorption from metals were 22% off, mostly too high, which passes, but is no better than guessing one value for all (rev-vdW-DF2 was 30% off, mostly too low, and misses). Without Au and Ag r²SCAN+rVV10's error is 32%, which would miss. The 31 on bare oxides and graphite were 18% off, which passes (rev-vdW-DF2 was 29% off, and misses). The 20 prefactors of desorption were 1.5 decades off, mostly too high, which only just passes, but is no better than guessing one value for all. The 16 free-energy barriers to a first reaction on metals were 26% off, mostly too low, which misses (rev-vdW-DF2 was 26% off, mostly too low, and misses). The 14 free-energy barriers to a layer's decomposition on metals were 51% off, mostly too high, which misses, and is no better than guessing one value for all (rev-vdW-DF2 was 50% off, and misses). The worst was four times too high, in a perfect layer that left its fragments no free site, and 3 more layers gave no value. The 10 chances that a precursor reacts at a collision were 4.2 decades off, too high in 8, which misses, and is no better than guessing one value for all (rev-vdW-DF2 was 4.0 decades off, too high in 8, and misses). About half of those references are our estimates from the dose that saturates a face, whereas the calculation is for its best site. The 12 chances that H₂ or CH₄ reacts at a collision with a metal were 1.6 decades off, too high in 12, which passes (rev-vdW-DF2 was 1.0 decades off, too high in 10, and passes). The 43 full layers' densities were 27% off, which misses. On metals the outcome was right for 42 of 43 molecules that react on heating, and 18 of 27 that leave whole, which misses. Another 5 of its slowest cases hadn't ended. No rate was checked for a precursor of Mo, Ru or Hf, on a native oxide, or for any precursor on a layer. The SiO₂ slab isn't in its lowest form. The values here count from the slab as it was prepared, unless they say otherwise.", "definitions": "Energies are electronic ones, in eV, with no zero-point term. A binding energy, a top and a reaction energy count from the surface and the molecule apart, and are negative where they lie lower. A reaction's top is its highest saddle, or what stands in for one, and its products may lie higher still. Its barrier is that top above the whole molecule's bound state, as it's given. No barrier was searched between that state and the gas or a path's start, so the desorption barrier is taken as the binding's size. A reaction's values are those of the site where its path was followed, and its product may lie lower at another. A table of the fastest reaction's rates takes each method's own fastest at each temperature. But on a layer each reaction's way in from the gas was followed too, and gives the top where it's the harder step. A layer's loss counts from the intact layer, with any co-reactant apart. It's that of one of the better-held molecules, so a weaker one may go sooner, and the last ones later. A method that has no value for it is given r²SCAN+rVV10's in the fates. Those and the uptakes are a freshly dosed layer's, before any co-reactant. A star marks what is bound to the surface, and ·H a molecule or ligand that has taken up a hydrogen.", "rates": {"about": "Rates are by transition-state theory, from each named method's energies on r²SCAN+rVV10's structures, with a value for each temperature. The spread is the range of the methods' logarithms. rev-vdW-DF2 and optB88-vdW are close kin, so their agreement shows little. Gases are ideal, with their translation, rigid rotation, symmetry number and spin. Calculated vibrations are r²SCAN+rVV10's harmonic ones, of the whole molecule and of the surface's light atoms that it engages. A small imaginary one counts as real, and any under 50 cm⁻¹ is raised to that. Estimated vibrations come from a rule of ours, which turns a gas's rigid motions into soft vibrations and is fitted to calculated ones, so their prefactors are only typical ones. On 919 calculated states, most of them outside that fit, it misses the free energy's thermal part by 12% on average (about 13-fold in a rate at 280 °C), and by far more with bulky ligands, so it's shifted to match a like calculated state where there is one. For a bulky precursor that is bonded or reacting on an insulator's layer, that shift instead comes from fits of ours to how tightly its structure is held, made on about 4,000 calculated states. With each face left out in turn, they miss those states' thermal part by 5% on average (about threefold in a rate at 250 °C). They're less sure in the most crowded states, and at a top that is no saddle. On a conductor's layer the same fits are used, and are less sure, since they were made on insulators. They're corrected there by half of their mean miss on the clean face, for that precursor or else for others. Every site is taken to cover 0.2 nm², to match the calculated one, to ignore its neighbours and to trap each molecule that strikes it while it's empty. Desorption follows from that by detailed balance. “At once” marks a constant over kT/h, about 10¹³ s⁻¹, where this theory fails and no spread is given. A reaction's rate is how fast an unreacted site is converted for good, if that were its only reaction. A product can fall back until its by-product leaves, or until a further step uses it up, which is assumed to take a second. Only the time that a site spends unreacted is counted, so a rate can exceed that step's. A layer's group that leaves as a molecule counts as lost only once it's in the gas. An H atom that splits off an arriving molecule on a metal is assumed not to return. The rate includes the wait for a molecule, so it can't exceed the collisions, and methods that all reach that limit may still differ on the barrier. Tunnelling, other conformers and a weakly bound molecule's free gliding are left out, so the spread isn't the whole error. These are single steps on an ideal face, and not rates of growth.", "celsius": [150, 250, 350], "pressures_Pa": {"precursor": 10, "inhibitor": 100, "co-reactant": 100}}, "surfaces": {"TiN(100)": {"is": "bare TiN(100)", "work_function_eV": {"r²SCAN+rVV10": 2.79}}, "SiO₂": {"is": "amorphous SiO₂ with 4.1 OH per nm²", "note": "This is one patch of 1.5 nm² of one glass, whose sites differ from each other and from other patches'. It has strained small rings, and hollows about 5 Å deep.", "slab's_band_edges_from_the_vacuum_eV": {"r²SCAN+rVV10": {"highest_filled": -8.15, "lowest_empty": -1.93}, "HSE06-D3(BJ)": {"highest_filled": -9.09, "lowest_empty": -1.75}}}}, "precursor_on_the_clean_surfaces": {"TiN(100)": {"doubts": ["Some of these results are doubtful; see the notes after them."], "whole_molecule": {"held_by": "1 bond between its Mo and the face's N, 1 bond between its C and the face's Ti and 2 bonds between its H and the face's Ti", "shortest_distances_Å": {"its Mo to the face's N": 2.15, "its C to the face's Ti": 2.34, "its H to the face's Ti": 1.98}, "its_most_stretched_bond": "Mo–C, by 103%", "bader_charge_of_the_bound_molecule_e": -0.88, "binding_energy_eV": {"r²SCAN+rVV10": -2.17, "rev-vdW-DF2": -1.79, "optB88-vdW": -2.03, "spread": "0.38 eV (18%)"}, "vibrations": "calculated"}, "fastest_reaction_by_r²SCAN+rVV10_at_250_C": {"equation": "MoCp₂H₂ → MoH₂(C₅H₅)* + C₅H₅*", "doubts": ["Some of these results are doubtful; see the notes after them."], "sort": "scission of its Mo–C₅H₅ bond", "lengths_at_its_top_Å": {"Mo–C, parting": 5.2}, "bader_charge_of_the_gas's_atoms_at_its_end_e": -0.97, "vibrations": "calculated", "log10_prefactor_per_second_at_250_C": 13.2, "notes_on_the_results": {"doubts": ["By r²SCAN+rVV10 at 250 °C its product mostly falls back, so its rate rests on the assumed further step, and would be higher if that is quicker.", "One of its bonds parts where no saddle was located, so its saddle is that of another stage.", "On its path the molecule comes near its periodic image, so the values include that contact."]}}, "other_reactions": [{"equation": "MoCp₂H₂ → C₁₀H₁₁Mo* + H*, by C–H scission, with the H going to the face's N", "doubts": ["Some of these results are doubtful; see the notes after them."], "notes_on_the_results": {"doubts": ["At 250 °C its product mostly falls back.", "On its path the molecule comes near its periodic image, so the values include that contact."]}}], "notes_on_the_results": {"doubts": ["The bound molecule comes within 2.2 Å of its periodic image, so its energy includes that contact.", "The bound molecule has a bond far longer than in the gas (Mo–C, by 103%), so it's only loosely called whole. Its binding, and the barriers that count from it, are those of a molecule that has already opened or partly come apart."]}}, "SiO₂": {"cell": "1.45 nm², 101 atoms before the gas, 1×1 k-points and 540 eV", "whole_molecule": {"held_by": "3 dihydrogen bonds between its H and the face's H", "shortest_distances_Å": {"its H to the face's H": 1.71}, "bader_charge_of_the_bound_molecule_e": 0.11, "binding_energy_eV": {"r²SCAN+rVV10": -1.25, "rev-vdW-DF2": -1.16, "optB88-vdW": -1.42, "HSE06-D3(BJ)": -1.36, "ωB97M-V": -1.31, "spread": "0.26 eV (21%)"}, "vibrations": "calculated", "desorption": {"log10_prefactor_per_second_at_250_C": 17.3, "log10_rate_constant_per_second": {"r²SCAN+rVV10": [3.9, 6.5, 8.2], "rev-vdW-DF2": [5.0, 7.4, 9.0], "optB88-vdW": [1.9, 4.9, 6.9], "HSE06-D3(BJ)": [2.5, 5.4, 7.3], "ωB97M-V": [3.2, 5.9, 7.7], "spread": [3.1, 2.5, 2.1]}}}, "fastest_reaction_by_r²SCAN+rVV10_at_250_C": {"equation": "O–H* + MoCp₂H₂ → O–MoH(C₅H₅)₂* + H₂", "doubts": ["Some of these results are doubtful; see the notes after them."], "sort": "exchange of its H with the face's O–H", "lengths_at_its_top_Å": {"O–H, parting": 2.14, "Mo–H, parting": 2.48, "H–H, forming": 0.76, "Mo–O, forming": 2.92}, "reaction_energy_with_the_by_product_in_the_gas_eV": {"r²SCAN+rVV10": -0.87, "rev-vdW-DF2": -0.86, "HSE06-D3(BJ)": -0.81, "ωB97M-V": -0.92}, "vibrations": "calculated", "log10_prefactor_per_second_at_250_C": 13.0, "notes_on_the_results": {"doubts": ["Bonds changed as its surface was relaxed, so that may differ from its description."]}}, "other_reactions": [{"equation": "O–H* + MoCp₂H₂ → O–MoH₂(C₅H₅)* + CpH", "r²SCAN+rVV10": {"reaction_energy_with_the_by_product_in_the_gas_eV": 1.22}}]}}, "inhibitor_on_the_clean_surfaces": {"TiN(100)": {"doubts": ["Some of these results are doubtful; see the notes after them."], "whole_molecule": {"held_by": "1 bond between its O and the face's Ti and 1 hydrogen bond between its H and the face's N", "shortest_distances_Å": {"its O to the face's Ti": 2.17, "its H to the face's N": 1.56}, "its_most_stretched_bond": "O–H, by 9%", "bader_charge_of_the_bound_molecule_e": -0.11, "binding_energy_eV": {"r²SCAN+rVV10": -1.21, "rev-vdW-DF2": -1.04, "optB88-vdW": -1.12, "spread": "0.17 eV (14%)"}, "vibrations": "calculated", "desorption": {"log10_prefactor_per_second_at_250_C": 17.2, "log10_rate_constant_per_second": {"r²SCAN+rVV10": [3.3, 5.9, 7.7], "rev-vdW-DF2": [5.2, 7.5, 9.1], "optB88-vdW": [4.4, 6.8, 8.5], "spread": [1.9, 1.6, 1.4]}}}, "fastest_reaction_by_r²SCAN+rVV10_at_250_C": {"equation": "AcOH → OAc* + H*, by O–H scission, with the H going to the face's N", "sort": "scission of its O–H bond at the face's N", "lengths_at_its_top_Å": {"O–H, parting": 1.17, "H–N, forming": 1.35}, "bader_charge_of_the_gas's_atoms_at_its_end_e": -0.4, "vibrations": "calculated"}, "notes_on_the_results": {"doubts": ["The program warned of the electronic state or energy of the bound molecule (density in vacuum)."]}}, "SiO₂": {"cell": "1.45 nm², 101 atoms before the gas, 1×1 k-points and 540 eV", "whole_molecule": {"held_by": "2 hydrogen bonds between its O and the face's H and 1 hydrogen bond between its H and the face's O", "shortest_distances_Å": {"its O to the face's H": 1.74, "its H to the face's O": 1.82}, "bader_charge_of_the_bound_molecule_e": 0.03, "binding_energy_eV": {"r²SCAN+rVV10": -1.1, "rev-vdW-DF2": -1.05, "optB88-vdW": -1.18, "HSE06-D3(BJ)": -1.12, "ωB97M-V": -1.06, "spread": "0.13 eV (12%)"}, "vibrations": "calculated", "desorption": {"log10_prefactor_per_second_at_250_C": 17.8, "log10_rate_constant_per_second": {"r²SCAN+rVV10": [5.9, 8.2, 9.7], "rev-vdW-DF2": [6.5, 8.7, 10.1], "optB88-vdW": [4.9, 7.4, 9.0], "HSE06-D3(BJ)": [5.7, 8.0, 9.6], "ωB97M-V": [6.4, 8.6, 10.0], "spread": [1.6, 1.3, 1.1]}}}, "fastest_reaction_by_r²SCAN+rVV10_at_250_C": {"equation": "OH* + AcOH → OAc* + H₂O", "sort": "condensation of its O–H with the face's O–H group", "lengths_at_its_top_Å": {"O–H, parting": 1.17, "Si–O, parting": 1.78, "H–O, forming": 1.22, "Si–O, forming": 1.84}, "reaction_energy_with_the_by_product_in_the_gas_eV": {"r²SCAN+rVV10": 0.02, "rev-vdW-DF2": 0.08, "optB88-vdW": -0.01, "HSE06-D3(BJ)": 0.03, "ωB97M-V": -0.02, "spread": "0.10 eV"}, "the_same_with_the_product_settled_to_a_lower_form_which_the_rates_do_not_use_eV": {"r²SCAN+rVV10": -0.14, "rev-vdW-DF2": -0.14, "optB88-vdW": -0.2, "HSE06-D3(BJ)": -0.17, "ωB97M-V": -0.16, "spread": "0.06 eV (43%)"}, "vibrations": "calculated", "log10_prefactor_per_second_at_250_C": 12.2}, "other_reactions": [{"equation": "AcOH → OAc* + H*, by O–H scission, opening one of the face's Si–O bonds", "doubts": ["Its top is the highest structure on the lowest way through all that DFT's search calculated, and may be no true saddle.", "Some of these results are doubtful; see the notes after them."], "r²SCAN+rVV10": {"reaction_energy_eV": -0.92}, "notes_on_the_results": {"doubts": ["At 250 °C its product mostly falls back.", "Its top has no imaginary vibration among the atoms that were moved, so it's very flat, or needs more of the face to move."]}}]}}, "inhibitor_layers": {"TiN(100)": {"form": "a layer of C₂H₃O₂ from AcOH, held by O–Ti bonds (AcOH → C₂H₃O₂* + ½ H₂)", "molecules_in_the_cell": 10, "molecules_per_nm2": 5.6, "height_Å": 4.5, "bonds_to_the_face": {"O–Ti": {"for_each_molecule": 2.0, "mean_Å": 2.05}}, "share_of_the_face_hidden_from_above": 0.87, "widest_opening_from_above_Å": 1.7, "widest_opening_with_one_missing_Å": 4.1, "energy_of_adding_the_first_eV": {"r²SCAN+rVV10": -2.52, "rev-vdW-DF2": -2.22, "optB88-vdW": -2.38, "spread": "0.30 eV (12%)"}, "loss_by_heat": {"equation": "C₂H₃O₂* → C₂H₃O* + O*", "doubts": ["An acid's layer on a metal may also decompose by C–H scission, which wasn't searched, and so may go far sooner than this.", "Some of these results are doubtful; see the notes after them."], "vibrations": "calculated and estimated", "log10_rate_of_crossing_its_top_per_molecule_per_second": {"r²SCAN+rVV10": [-13.0, -7.9, -4.5], "rev-vdW-DF2": [-13.8, -8.6, -5.1], "optB88-vdW": [-12.5, -7.6, -4.2], "spread": [1.3, 1.0, 0.9]}, "notes_on_the_results": {"doubts": ["By r²SCAN+rVV10 at 250 °C its product mostly falls back, so its rate of crossing is an upper limit on its decomposing by this path.", "In C₂H₃O₂* → C₂H₃O* + O* nothing was followed to the gas. Its products lie where the path ended, which may be far above their lowest places. So the molecule may decompose nearly as fast as it crosses that top."]}}, "loss_by_H₂": {"equation": "C₂H₃O₂* + H₂ → AcOH + H*", "doubts": ["Some of these results are doubtful; see the notes after them."], "note": "In r²SCAN+rVV10 its top is crossed far faster than this, and the rate is set by the escape of what leaves.", "reaction_energy_with_the_by_product_adsorbed_eV": {"r²SCAN+rVV10": 1.04, "rev-vdW-DF2": 1.06, "optB88-vdW": 1.09, "spread": "0.05 eV (5%)"}, "reaction_energy_with_the_by_product_in_the_gas_eV": {"r²SCAN+rVV10": 2.88, "rev-vdW-DF2": 2.73, "optB88-vdW": 2.93, "spread": "0.20 eV (7%)"}, "vibrations": "calculated", "log10_rate_per_molecule_per_second": {"r²SCAN+rVV10": [-26.1, -19.5, -15.0], "rev-vdW-DF2": [-24.4, -18.1, -13.8], "optB88-vdW": [-26.7, -20.0, -15.4], "spread": [2.3, 1.9, 1.6]}, "notes_on_the_results": {"doubts": ["Another proposed path, which might be lower, came to nothing in DFT.", "Its saddle is very loose, or another motion's."]}}}, "SiO₂": {"form": "a layer of C₂H₃O₂ from AcOH, held by O–Si bonds, in place of some of the face's OH (AcOH + OH* → C₂H₃O₂* + H₂O)", "molecules_in_the_cell": 5, "molecules_per_nm2": 3.4, "height_Å": 2.2, "bonds_to_the_face": {"O–Si": {"for_each_molecule": 1.0, "mean_Å": 1.65}}, "hydrogen_bonds": {"the face's O–H to its O": {"for_each_molecule": 0.2, "mean_Å": 1.73}}, "share_of_the_face_hidden_from_above": 0.6, "widest_opening_from_above_Å": 4.5, "widest_opening_with_one_missing_Å": 7.0, "face's_protons_left_in_the_cell": {"O–H": 1}, "energy_of_adding_the_first_eV": {"r²SCAN+rVV10": -0.14, "rev-vdW-DF2": -0.14, "optB88-vdW": -0.2, "HSE06-D3(BJ)": -0.17, "ωB97M-V": -0.16, "spread": "0.06 eV (43%)"}, "loss_by_heat": {"equation": "C₂H₃O₂* + H* → AcOH", "doubts": ["Some of these results are doubtful; see the notes after them."], "reaction_energy_with_the_by_product_in_the_gas_eV": {"r²SCAN+rVV10": 1.58, "rev-vdW-DF2": 1.35, "optB88-vdW": 1.54, "HSE06-D3(BJ)": 1.57, "ωB97M-V": 1.6, "spread": "0.25 eV (16%)"}, "vibrations": "calculated", "log10_rate_per_molecule_per_second": {"r²SCAN+rVV10": [0.2, 3.3, 5.2], "rev-vdW-DF2": [2.6, 4.8, 6.3], "optB88-vdW": [0.8, 3.9, 5.8], "HSE06-D3(BJ)": [0.0, 2.8, 4.6], "ωB97M-V": [0.0, 3.3, 5.2], "spread": [2.6, 2.0, 1.7]}, "notes_on_the_results": {"doubts": ["The step C₂H₃O₂* + H* → AcOH uses up a cell's 1 remaining acidic H, so by itself it can take at most 1 of its 5 molecules, and only thins the layer.", "The layer is crowded, in that its weakest molecule gains 0.3 eV less than a lone one in r²SCAN+rVV10. Any one molecule's loss can relieve that, so a fast loss may only thin the layer."]}}, "loss_by_H₂": {"equation": "C₂H₃O₂* + H₂ → AcOH + H*", "doubts": ["Some of these results are doubtful; see the notes after them."], "reaction_energy_with_the_by_product_in_the_gas_eV": {"r²SCAN+rVV10": 1.15, "rev-vdW-DF2": 1.04, "optB88-vdW": 1.22, "HSE06-D3(BJ)": 1.04, "ωB97M-V": 1.14, "spread": "0.18 eV (16%)"}, "vibrations": "calculated", "log10_rate_per_molecule_per_second": {"r²SCAN+rVV10": [-16.6, -12.8, -10.3], "rev-vdW-DF2": [-16.5, -12.8, -10.2], "optB88-vdW": [-17.3, -13.4, -10.8], "HSE06-D3(BJ)": [-16.8, -13.0, -10.4], "ωB97M-V": [-18.7, -14.5, -11.7], "spread": [2.2, 1.7, 1.5]}, "notes_on_the_results": {"doubts": ["The layer is crowded, in that its weakest molecule gains 0.3 eV less than a lone one in r²SCAN+rVV10. Any one molecule's loss can relieve that, so a fast loss may only thin the layer."]}}}}, "precursor_on_a_full_layer": {"TiN(100)": {"cell": "1.78 nm², with 230 atoms in the slab and its layer, 2×2 k-points and a cutoff of 540 eV", "not_searched": ["The clean face's reaction MoCp₂H₂ → C₁₀H₁₁Mo* + H*, by C–H scission, with the H going to the face's N wasn't searched here."], "whole_molecule": {"held_by": "no bond or hydrogen bond, going by distances", "shortest_distances_Å": {"its Mo to an inhibitor's H": 2.94}, "height_of_its_Mo_above_the_undisturbed_layer's_highest_heavy_atom_Å": 2.7, "bader_charge_of_the_bound_molecule_e": 0.04, "binding_energy_eV": {"r²SCAN+rVV10": -0.55, "rev-vdW-DF2": -0.42, "optB88-vdW": -0.64, "spread": "0.22 eV (40%)"}, "vibrations": "estimated", "desorption": {"log10_prefactor_per_second_at_250_C": 17.0, "log10_rate_constant_per_second": {"r²SCAN+rVV10": [11.8, 12.8, "at once"], "rev-vdW-DF2": ["at once", "at once", "at once"], "optB88-vdW": [10.7, 11.9, 12.7]}}}, "fastest_reaction_by_r²SCAN+rVV10_at_250_C": {"equation": "[C₂H₃O₂]* + MoCp₂H₂ → H* + [C₂H₃O₂]MoH(C₅H₅)₂*, where the inhibitor's group is in square brackets", "doubts": ["Its way in between the inhibitors wasn't followed all the way from the gas, and may have a higher point.", "Some of these results are doubtful; see the notes after them."], "sort": "an attack at the O that anchors the inhibitor, with a ligand going to the face's Ti", "lengths_at_its_top_Å": {"Mo–H, parting": 2.47, "Mo–O, forming": 2.66, "H–Ti, forming": 2.12}, "vibrations": "estimated", "log10_prefactor_per_second_at_250_C": 10.6, "notes_on_the_results": {"doubts": ["By r²SCAN+rVV10 at 250 °C its product mostly falls back, so its rate rests on the assumed further step, and would be higher if that is quicker.", "Its saddle wasn't followed down to the reactants and the products."]}}}}}